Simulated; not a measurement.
{"material": "Al(001) on TiSi₂(111) (C49 structure)", "family": "metal films on silicides and a germanide", "design": {"metal": "Al(001)", "substrate": "C49-TiSi2(111)"}, "interface": "Al(001) on TiSi₂(111) (C49 structure)", "metal_structure": "fcc", "model": "A clean film on a clean face, at 0 K. It is strained to a common cell with at least six of its atoms to a layer, and never to a smaller one or a multiple of that, even where the two lattices match, so it usually meets the face at many different sites. The work of adhesion is the work to part them, or twice the metal's surface energy if that is less. The contact angle follows from it by the Young–Dupré equation.", "method": "r²SCAN+rVV10 with PAW at 450 eV, in the DFT code. The learned potential PET-MAD searched for the face's reconstruction and the film's placing, and DFT relaxed the lowest that it found, with the ceramic's lower half held and the film's outer layers rigid. There is no dipole correction. Each material's crystal and surface energy, and an insulator's band edges, were calculated once beforehand, and aren't among this design's timed runs.", "check_against_measurements": {"summary": "No measurement of wetting was found for these crystals, so the values are unchecked. On insulating oxides and halides, the same method's changes were 0.73 J/m² off, against 0.84 for predicting none.", "properties": {}}, "work_of_adhesion_J_per_m2": 1.88, "work_to_part_J_per_m2": 1.88, "work_to_part_before_sides_relax_J_per_m2": 2.3, "work_to_part_by_PET_MAD_J_per_m2": 1.63, "given_back_as_sides_relax_J_per_m2": {"film": 0.28, "ceramic": 0.14}, "contact_angle_degrees": 55, "metal_surface_energy_J_per_m2": 1.2, "ceramic_surface_energy_mean_of_both_faces_J_per_m2": 1.95, "first_layer_above_highest_ceramic_atom_angstrom": 1.71, "first_layer_to_nearest_ceramic_atom": {"Al–Si": {"least_angstrom": 2.41, "mean_angstrom": 2.58, "film_atoms": 13, "film_atoms_near_the_least": 11, "near_means_within_angstrom": 0.35}, "Al–Ti": {"least_angstrom": 2.77, "mean_angstrom": 3.32, "film_atoms": 13, "film_atoms_near_the_least": 8, "near_means_within_angstrom": 0.35}}, "in_the_top_angstrom_of_a_cell_of_the_bare_face": "3 Si and 1 Ti", "area_angstrom2": 102.9, "film_principal_strains": [0.0394, -0.0426], "angle_as_laid_between_film_shortest_in_plane_bond_and_face_shortest_repeat_degrees": 22.8, "k_mesh": [3, 3, 1], "crystals": ["TiSi₂ is indexed in Cmcm, with a = 3.521 Å, b = 13.469 Å, c = 3.562 Å, as DFT relaxed it. It started from the Materials Project's entry mp-1077503, which PET-MAD relaxed first."], "structure_relaxed_by_PET_MAD": {"cell_angstrom": [[-7.852, -4.929, 0.0], [5.179, -9.859, 0.0], [0.0, 0.0, 28.096]], "elements": ["Si", "Si", "Si", "Ti", "Ti", "Ti", "Ti", "Ti", "Ti", "Si", "Si", "Si", "Si", "Si", "Si", "Si", "Si", "Si", "Si", "Si", "Si", "Ti", "Ti", "Ti", "Ti", "Ti", "Ti", "Si", "Si", "Si", "Si", "Si", "Si", "Si", "Si", "Si", "Si", "Si", "Si", "Ti", "Ti", "Ti", "Ti", "Ti", "Ti", "Si", "Si", "Si", "Si", "Si", "Si", "Si", "Si", "Si", "Si", "Si", "Si", "Ti", "Ti", "Ti", "Ti", "Ti", "Ti", "Si", "Si", "Si", "Si", "Si", "Si", "Si", "Si", "Si", "Al", "Al", "Al", "Al", "Al", "Al", "Al", "Al", "Al", "Al", "Al", "Al", "Al", "Al", "Al", "Al", "Al", "Al", "Al", "Al", "Al", "Al", "Al", "Al", "Al", "Al", "Al", "Al", "Al", "Al", "Al", "Al", "Al", "Al", "Al", "Al", "Al", "Al", "Al", "Al", "Al", "Al", "Al", "Al", "Al", "Al", "Al", "Al", "Al", "Al", "Al", "Al"], "positions_angstrom": [[-0.228, -1.939, 5.5], [-2.01, -11.797, 5.5], [-1.119, -6.868, 5.5], [-2.115, -9.245, 5.846], [-1.224, -4.316, 5.846], [4.846, -9.245, 5.846], [-5.698, -6.085, 6.572], [0.372, -11.014, 6.572], [1.263, -6.085, 6.572], [1.278, -3.538, 6.356], [-0.504, -13.396, 6.356], [0.387, -8.467, 6.356], [-3.274, -5.237, 7.154], [2.796, -10.166, 7.154], [-4.165, -10.166, 7.154], [-3.721, -7.691, 7.19], [-2.83, -2.762, 7.19], [3.24, -7.691, 7.19], [-0.238, -4.496, 8.098], [-2.019, -14.354, 8.098], [-1.128, -9.425, 8.098], [-1.303, -6.878, 8.179], [-0.412, -1.949, 8.179], [-2.194, -11.807, 8.179], [-5.633, -8.614, 8.912], [-4.742, -3.685, 8.912], [1.328, -8.614, 8.912], [-5.685, -6.065, 9.05], [0.385, -10.994, 9.05], [1.276, -6.065, 9.05], [-3.253, -7.779, 9.744], [-2.362, -2.85, 9.744], [3.708, -7.779, 9.744], [-2.817, -5.313, 9.746], [3.253, -10.242, 9.746], [-3.708, -10.242, 9.746], [0.554, -2.107, 10.537], [-1.221, -11.969, 10.512], [-0.327, -7.041, 10.513], [-0.443, -4.468, 10.672], [-2.224, -14.332, 10.672], [-1.33, -9.404, 10.67], [-4.736, -6.247, 11.39], [1.34, -11.173, 11.416], [2.227, -6.242, 11.391], [-5.814, -8.617, 11.517], [-4.902, -3.686, 11.49], [1.162, -8.619, 11.506], [-2.383, -5.392, 12.16], [3.688, -10.32, 12.23], [-3.278, -10.327, 12.192], [-2.844, -7.854, 12.174], [-1.936, -2.912, 12.232], [-3.729, -12.781, 12.19], [0.49, -4.635, 13.215], [-6.441, -4.63, 13.157], [-0.38, -9.543, 13.196], [0.459, -2.072, 13.084], [-1.315, -11.942, 13.007], [-0.432, -7.005, 13.008], [-4.719, -8.8, 13.812], [-3.835, -3.871, 13.79], [2.239, -8.768, 13.817], [-4.979, -6.261, 14.115], [1.011, -11.141, 14.283], [2.026, -6.198, 14.153], [-2.276, -7.979, 14.546], [-1.267, -3.149, 14.664], [-3.17, -12.838, 14.604], [-1.918, -5.516, 14.541], [4.245, -10.373, 14.684], [-2.657, -10.36, 14.588], [-8.39, -15.365, 16.459], [-8.848, -12.667, 16.673], [-9.151, -9.785, 16.792], [-10.951, -7.676, 16.292], [-5.515, -14.845, 16.409], [-6.11, -12.25, 16.421], [-6.341, -9.45, 16.291], [-6.711, -6.702, 16.076], [-2.716, -14.076, 16.793], [-3.334, -11.302, 16.762], [-11.702, -13.31, 16.532], [-11.978, -10.305, 16.333], [-8.451, -17.907, 15.594], [-9.29, -17.084, 18.492], [-10.006, -14.398, 18.576], [-10.569, -11.697, 18.525], [-11.09, -9.057, 18.63], [-6.586, -16.316, 18.531], [-7.171, -13.721, 18.562], [-7.631, -11.028, 18.559], [-8.143, -8.261, 18.6], [-3.799, -15.608, 18.628], [-4.431, -12.941, 18.597], [-4.96, -10.226, 18.558], [-5.473, -7.551, 18.528], [-5.954, -4.929, 18.468], [-8.243, -15.35, 20.602], [-8.834, -12.695, 20.602], [-9.426, -10.041, 20.602], [-10.017, -7.387, 20.602], [-5.429, -14.591, 20.602], [-6.02, -11.937, 20.602], [-6.612, -9.283, 20.602], [-7.203, -6.628, 20.602], [-2.615, -13.833, 20.602], [-3.206, -11.179, 20.602], [-11.649, -13.454, 20.602], [-12.24, -10.799, 20.602], [-7.652, -18.004, 20.602], [-9.355, -17.056, 22.596], [-9.946, -14.402, 22.596], [-10.537, -11.747, 22.596], [-11.129, -9.093, 22.596], [-6.54, -16.298, 22.596], [-7.132, -13.643, 22.596], [-7.723, -10.989, 22.596], [-8.314, -8.335, 22.596], [-3.726, -15.539, 22.596], [-4.318, -12.885, 22.596], [-4.909, -10.231, 22.596], [-5.5, -7.576, 22.596], [-6.091, -4.922, 22.596]]}, "structure_relaxed_by_DFT": {"cell_angstrom": [[-7.852, -4.929, 0.0], [5.179, -9.859, 0.0], [0.0, 0.0, 28.096]], "elements": ["Si", "Si", "Si", "Ti", "Ti", "Ti", "Ti", "Ti", "Ti", "Si", "Si", "Si", "Si", "Si", "Si", "Si", "Si", "Si", "Si", "Si", "Si", "Ti", "Ti", "Ti", "Ti", "Ti", "Ti", "Si", "Si", "Si", "Si", "Si", "Si", "Si", "Si", "Si", "Si", "Si", "Si", "Ti", "Ti", "Ti", "Ti", "Ti", "Ti", "Si", "Si", "Si", "Si", "Si", "Si", "Si", "Si", "Si", "Si", "Si", "Si", "Ti", "Ti", "Ti", "Ti", "Ti", "Ti", "Si", "Si", "Si", "Si", "Si", "Si", "Si", "Si", "Si", "Al", "Al", "Al", "Al", "Al", "Al", "Al", "Al", "Al", "Al", "Al", "Al", "Al", "Al", "Al", "Al", "Al", "Al", "Al", "Al", "Al", "Al", "Al", "Al", "Al", "Al", "Al", "Al", "Al", "Al", "Al", "Al", "Al", "Al", "Al", "Al", "Al", "Al", "Al", "Al", "Al", "Al", "Al", "Al", "Al", "Al", "Al", "Al", "Al", "Al", "Al", "Al"], "positions_angstrom": [[-0.228, -1.939, 5.5], [-2.01, -11.797, 5.5], [-1.119, -6.868, 5.5], [-2.115, -9.245, 5.846], [-1.224, -4.316, 5.846], [4.846, -9.245, 5.846], [-5.698, -6.085, 6.572], [0.372, -11.014, 6.572], [1.263, -6.085, 6.572], [1.278, -3.538, 6.356], [-0.504, -13.396, 6.356], [0.387, -8.467, 6.356], [-3.274, -5.237, 7.154], [2.796, -10.166, 7.154], [-4.165, -10.166, 7.154], [-3.721, -7.691, 7.19], [-2.83, -2.762, 7.19], [3.24, -7.691, 7.19], [-0.238, -4.496, 8.098], [-2.019, -14.354, 8.098], [-1.128, -9.425, 8.098], [-1.303, -6.878, 8.179], [-0.412, -1.949, 8.179], [-2.194, -11.807, 8.179], [-5.633, -8.614, 8.912], [-4.742, -3.685, 8.912], [1.328, -8.614, 8.912], [-5.685, -6.065, 9.05], [0.385, -10.994, 9.05], [1.276, -6.065, 9.05], [-3.253, -7.779, 9.744], [-2.362, -2.85, 9.744], [3.708, -7.779, 9.744], [-2.817, -5.313, 9.746], [3.253, -10.242, 9.746], [-3.708, -10.242, 9.746], [0.581, -2.118, 10.553], [-1.202, -11.983, 10.519], [-0.305, -7.055, 10.518], [-0.43, -4.491, 10.673], [-2.215, -14.352, 10.673], [-1.319, -9.42, 10.661], [-4.744, -6.249, 11.414], [1.338, -11.18, 11.421], [2.223, -6.244, 11.402], [-5.789, -8.622, 11.54], [-4.884, -3.693, 11.502], [1.186, -8.629, 11.514], [-2.369, -5.41, 12.167], [3.698, -10.337, 12.247], [-3.264, -10.35, 12.194], [-2.825, -7.868, 12.176], [-1.92, -2.922, 12.248], [-3.72, -12.798, 12.198], [0.544, -4.646, 13.205], [-6.389, -4.639, 13.156], [-0.335, -9.562, 13.17], [0.472, -2.079, 13.116], [-1.298, -11.958, 13.013], [-0.406, -7.024, 13.018], [-4.678, -8.835, 13.846], [-3.816, -3.907, 13.81], [2.235, -8.791, 13.844], [-5.022, -6.292, 14.175], [1.024, -11.172, 14.275], [2.044, -6.219, 14.156], [-2.224, -8.036, 14.546], [-1.206, -3.203, 14.706], [-3.18, -12.835, 14.615], [-1.909, -5.552, 14.555], [4.202, -10.408, 14.719], [-2.634, -10.411, 14.597], [-8.418, -15.336, 16.46], [-8.851, -12.599, 16.68], [-9.164, -9.841, 16.802], [-10.914, -7.683, 16.291], [-5.536, -14.834, 16.449], [-6.091, -12.236, 16.429], [-6.322, -9.442, 16.321], [-6.796, -6.697, 16.108], [-2.716, -14.06, 16.773], [-3.311, -11.289, 16.772], [-11.676, -13.294, 16.524], [-11.984, -10.308, 16.356], [-8.439, -17.893, 15.602], [-9.287, -17.101, 18.487], [-9.973, -14.406, 18.567], [-10.567, -11.719, 18.553], [-11.099, -9.063, 18.609], [-6.554, -16.314, 18.51], [-7.163, -13.727, 18.521], [-7.604, -11.008, 18.552], [-8.146, -8.275, 18.558], [-3.753, -15.612, 18.586], [-4.403, -12.96, 18.584], [-4.923, -10.221, 18.567], [-5.474, -7.567, 18.504], [-5.98, -4.942, 18.442], [-8.232, -15.361, 20.548], [-8.824, -12.706, 20.548], [-9.415, -10.052, 20.548], [-10.006, -7.398, 20.548], [-5.418, -14.602, 20.548], [-6.009, -11.948, 20.548], [-6.601, -9.294, 20.548], [-7.192, -6.64, 20.548], [-2.604, -13.844, 20.548], [-3.195, -11.19, 20.548], [-11.638, -13.465, 20.548], [-12.229, -10.811, 20.548], [-7.641, -18.015, 20.548], [-9.344, -17.067, 22.542], [-9.935, -14.413, 22.542], [-10.527, -11.759, 22.542], [-11.118, -9.104, 22.542], [-6.53, -16.309, 22.542], [-7.121, -13.654, 22.542], [-7.712, -11.0, 22.542], [-8.304, -8.346, 22.542], [-3.715, -15.55, 22.542], [-4.307, -12.896, 22.542], [-4.898, -10.242, 22.542], [-5.489, -7.588, 22.542], [-6.08, -4.934, 22.542]]}, "run_times": ["search of a film's placings with PET-MAD (124 atoms): 87 s on 16 vCPUs (AMD EPYC).", "r²SCAN+rVV10 relaxation of a slab, 5 runs (52 to 124 atoms): 44 to 606 s each on 16 vCPUs (AMD EPYC, Intel Xeon)."]}